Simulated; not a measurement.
{"fragment": "Al(N(CH3)2)2(EtCp)", "formula": "AlC11H21N2", "abbreviations": {"EtCp": "ethylcyclopentadienyl, C7H9"}, "face": "RuAl(100)", "about": "Part of a network of reactions for the thermal atomic layer deposition of RuAl on itself. The slab was cut from the crystal at rev-vdW-DF2's lattice (a = 2.993 Å), and is 8.8 Å thick, with its lowest 57% of atoms held and Al outermost. In rev-vdW-DF2 it had the lowest surface energy of 8 endings of 5 low-index faces that aren't polar, each in its smallest cell, at chemical potentials midway between those of the film's equilibria with its two neighbouring solids. In rev-vdW-DF2's tests of this slab with Cl, CO and an adatom, a finer k-mesh than the energies' moved an energy of adsorption by up to 0.02 eV (0.9%), a wider cell (where the site was the same) by 0.02 eV (0.9%), and more held layers by 0.02 eV (1.2%), where the percentages are of those energies' mean size.", "method": "Plane-wave PAW DFT. rev-vdW-DF2 made the structures and vibrations, from starts that learned potentials proposed, and r²SCAN+rVV10, optB88-vdW and RPBE are single points on those structures. optB88-vdW is close kin to rev-vdW-DF2, so their agreement shows little, and RPBE has no dispersion, so it binds large fragments too weakly. A star marks what is adsorbed. Each fragment is alone in its cell on a clean face, where a film that grows is crowded and rough. Energies are electronic, with no zero-point energy unless they say so. The slab is Al72Ru54, with its lowest 72 atoms held, in a cell of 1.61 nm² by 27.5 Å, with a dipole correction. Its k-mesh is 2×2 shifted for structures and 3×3 for energies, which are extrapolated from a Gaussian smearing of 0.2 eV. Each energy had a search for lower electronic states. rev-vdW-DF2's also tested for a magnet, and the other methods have spin only where it found one. Free molecules and solids were relaxed in rev-vdW-DF2 too, in cells and meshes of their own, and each method has one cutoff for them and the slab. Atoms count as bonded within 1.22 times the sum of their covalent radii plus 0.1 Å, and hollows of different stacking aren't told apart. Wavenumbers are with the slab held still, so by the reduced mass the stretch of a bond to one of its atoms is too low, by up to about half where that atom is much the lighter.", "search": "The learned potential PET-MAD relaxed 112 starts, which were made by docking it at random sites. It then tried 96 changes to the lowest. Another learned potential relaxed 144 more starts. DFT relaxed 4 of the proposed structures.", "known_errors": ["Against 9 binding energies of H, O and small molecules on Ru, Rh and Ir, derived from measurements, the mean absolute error was 0.33 eV (29% of the mean size) in rev-vdW-DF2, 0.49 (43%) in r²SCAN+rVV10, 0.33 (29%) in optB88-vdW and 0.29 (25%) in RPBE. In rev-vdW-DF2, all of them were too strong. RPBE's error is mostly that of NH₃ and two alkanes, which it binds too weakly or not at all. In rev-vdW-DF2, 7 differences between them of over 0.2 eV (0.61 on average) were 25% off, and 100% had the right sign. So rev-vdW-DF2 missed our pass mark (0.2 eV and 25%, with differences under 50% off and 85% right in sign). Trends between faces are barely tested. No measured case had a halogen, a precursor or a large ligand, or was on Mo or a compound.", "In all 26 whole reactions that were checked against tabulated enthalpies (of metal halides, carbonyls and RuO₄), all four methods put the way from the gaseous precursor to the film too far uphill, by a mean 1.6 to 1.9 eV a molecule (47% to 57% of the mean size). Their spread doesn't show this error, and how it's shared among the steps is unknown.", "A random 75 early fragments were searched again, about three times as hard and from another seed. In rev-vdW-DF2 that found a state over 0.1 eV lower (3% of a mean formation energy) in 6 of them, by at most 0.8 eV. The larger ones among them had had about 50 to 65 starts on PET-MAD, where later ones have 112."], "first_starts_that_became_something_else_on_PET-MAD": {"Al(N(CH3)2)(EtCp)* + N(CH3)2*": 2, "Al(cyclo[C(CH2CH3)CHCHCHCHN(CH3)2])(N(CH3)2)*": 1}, "adsorption_energy_eV": {"reaction": "Al(N(CH3)2)2(EtCp)(g) → Al(N(CH3)2)2(EtCp)*", "rev-vdW-DF2": -3.29, "r²SCAN+rVV10": -3.27, "optB88-vdW": -3.36, "RPBE": -0.96, "range": "2.40 eV, 88% of their mean size (0.09 eV without RPBE)", "signs": "agree"}, "formation_energy_eV": {"reaction": "Al(solid) + 11 CH4(g) + 2 NH3(g) → Al(N(CH3)2)2(EtCp)* + 14.5 H2(g)", "rev-vdW-DF2": 7.03, "r²SCAN+rVV10": 8.43, "optB88-vdW": 6.63, "RPBE": 11.52, "range": "4.89 eV, 58% of their mean size (1.80 eV without RPBE)", "signs": "agree"}, "desorption": {"about": "Whole, by detailed balance with an ideal gas, assuming that every collision sticks with no barrier, on 15 sites a nm². It may react sooner. The adsorbate's atoms vibrate harmonically on a rigid slab, with imaginary modes and those under 50 cm⁻¹ raised to that, which understates the entropy of what is loosely bound.", "°C": [200, 300, 400], "rev-vdW-DF2_zero_point_change_on_adsorbing_eV": -0.02, "free_energy_of_adsorption_at_10_Pa_eV": {"rev-vdW-DF2": [-1.56, -1.19, -0.82], "r²SCAN+rVV10": [-1.54, -1.17, -0.81], "optB88-vdW": [-1.63, -1.26, -0.9]}, "log10_rate_constant_per_s": {"rev-vdW-DF2": [-12.8, -6.7, -2.5], "r²SCAN+rVV10": [-12.7, -6.6, -2.4], "optB88-vdW": [-13.6, -7.4, -3.0], "range": [0.9, 0.8, 0.6]}, "unbound_at_this_structure_or_too_weakly_bound_for_a_rate_in": ["RPBE"]}, "in_rev-vdW-DF2": {"bonded": "Al to 3 Al and 1 Ru; C to 1 Al (×3); N to 1 Al (×2)", "bonds_to_the_slab_Å": {"Al1–Al(s)": [2.42, 2.71, 2.71], "Al1–Ru(s)": [2.6], "C10–Al(s)": [2.13], "C12–Al(s)": [2.21], "C14–Al(s)": [2.1], "N22–Al(s)": [2.11], "N31–Al(s)": [2.12]}, "own_bonds_Å": {"C2–C6": 1.53, "C6–C9": 1.5, "C9–C10": 1.48, "Al1–C12": 2.35, "C10–C12": 1.58, "C12–C14": 1.59, "C9–C16": 1.37, "C14–C16": 1.49, "Al1–N22": 1.95, "C18–N22": 1.48, "N22–C23": 1.48, "Al1–N31": 1.95, "C27–N31": 1.48, "N31–C32": 1.48}, "bader_charge_e": -1.92, "bader_charges_e": {"Al1": 2.11, "C2": 0.02, "C6": 0.04, "C9": -0.09, "C10": -0.52, "C12": -0.78, "C14": -0.53, "C16": -0.2, "C18": 0.3, "N22": -1.48, "C23": 0.3, "C27": 0.3, "N31": -1.48, "C32": 0.3}, "work_function_eV": {"clean": 3.39, "with_it": 2.91}, "d_band_centre_of_the_bonded_atoms_when_clean_eV": -1.23, "largest_move_of_a_slab_atom_Å": 0.33, "wavenumbers_cm-1": "74 82 96 101 124 131 148 155 160 169 180 198 206 213 219 234 244 247 271 273 276 294 302 327 360 376 393 403 425 451 510 515 546 551 594 684 743 762 787 834 854 896 898 904 945 978 987 1019 1022 1045 1046 1061 1074 1077 1096 1100 1108 1132 1135 1138 1200 1202 1212 1216 1238 1255 1335 1356 1378 1380 1398 1400 1406 1408 1418 1429 1434 1439 1440 1442 1446 1448 1450 1530 2727 2862 2874 2879 2889 2890 2901 2915 2926 2930 2935 2936 2942 2958 2971 2976 2980 3000 3033 3034 3071", "poses_and_their_eV_above_it_on_the_structures_mesh": [["Al to 3 Al and 1 Ru; C to 1 Al (×3); N to 1 Al (×2)", 0.0], ["Al to 3 Al and 1 Ru; C to 1 Al (×3); N to 1 Al (×2)", 0.06], ["Al to 4 Al and 1 Ru; C to 1 Al (×2); N to 1 Al (×2)", 0.22], ["Al to 4 Al and 1 Ru; N to 1 Al (×2)", 0.25]], "structure_Å": "Al1 0.00 0.00 1.61; C2 -6.93 1.00 3.53; H3 -7.63 1.74 3.94; H4 -6.77 0.22 4.30; H5 -7.41 0.52 2.66; C6 -5.61 1.67 3.13; H7 -5.17 2.17 4.01; H8 -5.82 2.48 2.41; C9 -4.57 0.76 2.56; C10 -3.25 1.27 2.13; H11 -2.91 2.09 2.76; C12 -2.30 0.01 2.13; H13 -1.81 -0.04 3.14; C14 -3.32 -1.22 2.06; H15 -3.05 -2.03 2.76; C16 -4.62 -0.61 2.46; H17 -5.48 -1.22 2.76; C18 -0.33 -2.62 3.01; H19 -0.52 -2.23 4.03; H20 -1.29 -2.71 2.48; H21 0.10 -3.63 3.11; N22 0.59 -1.75 2.25; C23 1.90 -1.78 2.93; H24 2.64 -1.18 2.38; H25 2.28 -2.82 2.97; H26 1.82 -1.40 3.97; C27 -0.25 2.64 3.03; H28 -0.47 2.24 4.04; H29 -1.20 2.79 2.50; H30 0.24 3.62 3.15; N31 0.62 1.74 2.26; C32 1.94 1.72 2.91; H33 2.65 1.08 2.36; H34 2.37 2.74 2.93; H35 1.87 1.35 3.95; Ru(s) 0.56 -0.01 -0.92; Al(s) 0.66 2.21 0.19; Al(s) -1.78 -0.01 -0.02; Al(s) 0.65 -2.22 0.20; Al(s) -3.56 2.05 0.17; Al(s) -3.57 -2.05 0.16"}, "notes_on_the_results": {"doubts": ["It has a ring that lies on the slab, and holds its Al by only one carbon, so it's well on the way to splitting."]}, "run_times": ["a search for a fragment's poses with the learned potential PET-MAD (161 atoms): 1,819 s on 16 vCPUs (Intel Xeon).", "relaxations with a learned potential, and not DFT (161 atoms): 36 s on one shared H100.", "rev-vdW-DF2 relaxation of a slab, 5 runs (126 to 161 atoms): 84 to 890 s each on 16 vCPUs (AMD EPYC, Intel Xeon).", "rev-vdW-DF2 single point on a slab, with a search for lower electronic states, 3 runs (126 to 161 atoms): 52 to 442 s each on 16 vCPUs (AMD EPYC).", "r²SCAN+rVV10 single point on a slab, with a search for lower electronic states, 2 runs (126 to 161 atoms): 220 to 325 s each on 16 vCPUs (AMD EPYC).", "optB88-vdW single point on a slab, with a search for lower electronic states, 2 runs (126 to 161 atoms): 91 to 137 s each on 16 vCPUs (AMD EPYC, Intel Xeon).", "RPBE single point on a slab, with a search for lower electronic states, 2 runs (126 to 161 atoms): 63 to 69 s each on 16 vCPUs (AMD EPYC).", "rev-vdW-DF2 force constants of an adsorbate by finite differences in the DFT code, 6 runs (161 atoms): 822 to 2,039 s each on 16 vCPUs (AMD EPYC, Intel Xeon)."]}